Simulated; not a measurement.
{"material": "amorphous Mo₅₈Ti₁₆P₁₄Nb₁₂", "nominal_atomic_percent": {"Mo": 58.0, "Nb": 12.0, "P": 14.0, "Ti": 16.0}, "how_its_cells_were_made": "The learned potential PET-MAD-S 1.6 cooled 6 melts of about 100 atoms (starting temperature 2500 to 2600 K) at 28 to 29 K/ps, with its pressure corrected to DFT's, to 45% of their starting temperature, and then to 300 K in a few ps. VASP, in r²SCAN at one k-point, without spin, then relaxed each glass's atoms and volume at 0 K. So fast a quench leaves more disorder than a real glass has, and the composition may really crystallise or unmix.", "cell": "Number 6 of 6. One cell's values scatter about the glass's.", "atoms_in_the_cell": {"Mo": 58, "Nb": 12, "P": 14, "Ti": 16}, "structure": {"method": "A learned potential's quench, relaxed in r²SCAN by VASP.", "cubic_cell_side_angstrom": 11.66, "positions_angstrom": {"Mo": [[7.16, 8.67, 6.82], [10.83, 7.28, 9.22], [2.81, 0.34, 1.01], [6.95, 11.26, 3.18], [7.59, 6.13, 5.13], [0.89, 10.82, 7.94], [10.28, 7.8, 0.41], [2.68, 1.89, 3.26], [6.94, 8.69, 3.91], [6.15, 11.12, 5.58], [8.01, 1.57, 5.6], [7.49, 11.61, 0.59], [6.53, 9.96, 10.25], [0.98, 3.09, 0.65], [9.94, 9.28, 8.01], [5.38, 10.94, 8.12], [8.24, 4.22, 6.71], [2.89, 0.89, 8.44], [10.48, 5.67, 5.0], [4.93, 4.56, 0.29], [8.79, 6.61, 2.66], [8.1, 7.99, 9.48], [1.05, 1.26, 5.15], [8.0, 1.17, 10.07], [10.5, 3.09, 10.24], [10.38, 0.4, 6.46], [1.68, 3.52, 9.23], [1.91, 9.43, 5.66], [0.45, 3.49, 3.63], [9.18, 9.21, 2.38], [9.56, 8.15, 4.92], [3.1, 7.09, 11.03], [9.08, 5.69, 11.52], [6.02, 1.67, 7.41], [10.48, 0.08, 9.29], [3.04, 6.36, 6.46], [3.09, 2.66, 6.43], [5.28, 2.09, 4.44], [10.06, 1.15, 0.32], [7.39, 8.37, 0.7], [8.53, 5.0, 9.23], [0.23, 10.18, 1.04], [6.37, 3.71, 9.27], [3.22, 2.18, 11.03], [10.17, 3.51, 1.26], [5.2, 6.77, 4.77], [2.8, 7.56, 4.03], [1.13, 4.32, 6.26], [5.34, 1.8, 1.46], [8.99, 2.28, 8.09], [0.29, 7.99, 3.09], [7.41, 3.33, 0.02], [0.87, 0.8, 10.57], [0.4, 1.03, 2.09], [4.6, 8.79, 6.27], [4.57, 9.51, 3.77], [2.14, 8.04, 8.42], [6.31, 6.31, 7.69]], "Nb": [[0.31, 7.28, 6.34], [3.57, 0.05, 5.68], [9.47, 10.07, 10.94], [3.23, 10.42, 10.42], [5.96, 4.91, 3.1], [5.34, 0.97, 10.46], [3.86, 5.4, 8.93], [7.8, 2.06, 2.52], [0.24, 1.94, 7.88], [0.71, 9.12, 10.42], [11.2, 10.6, 3.75], [2.52, 5.65, 1.92]], "P": [[1.25, 5.81, 8.33], [4.03, 3.62, 2.33], [0.96, 7.41, 0.75], [4.21, 2.91, 8.67], [1.16, 5.79, 4.19], [9.36, 11.57, 2.24], [11.2, 9.76, 6.03], [4.9, 8.57, 11.38], [10.54, 3.02, 5.8], [3.19, 10.13, 7.77], [7.02, 5.83, 1.08], [2.65, 4.63, 11.2], [7.12, 3.55, 4.65], [4.44, 0.19, 3.16]], "Ti": [[8.75, 10.53, 5.22], [8.05, 11.15, 7.97], [0.32, 5.47, 10.85], [2.79, 8.88, 1.29], [10.11, 1.49, 3.85], [3.27, 4.4, 4.51], [4.78, 8.26, 8.86], [5.1, 7.33, 1.85], [6.23, 6.45, 10.53], [5.17, 10.45, 1.21], [2.2, 10.63, 3.28], [10.78, 4.63, 7.9], [9.13, 6.79, 7.19], [5.41, 4.21, 6.37], [9.26, 4.07, 3.7], [11.27, 5.64, 2.04]]}}, "density": {"method": "The volume that VASP's r²SCAN gave after the learned potential's quench.", "known_error": "Against 31 measured amorphous metals it was 3% high on average, and its root-mean-square error in a change was 9%.", "g_per_cm3": 8.25}, "resistivity": {"method": "Calculated by the Kubo–Greenwood formula, in r²SCAN without spin, by our plane-wave PAW DFT code, at 500 eV on a shifted 3×3×3 mesh. The formula's delta function is broadened to a half-width of 0.1 eV at 1/e of its height. The conductivity is averaged over the axes. The structure is VASP's relaxed one, with no thermal motion, so the temperature enters only by the Fermi function. Spin–orbit coupling, localisation beyond the cell, and a real sample's impurities, voids and surfaces are left out.", "known_error": "It narrowly missed our bar on 93 measured amorphous metals with under 40% of Mn, Fe and Co. It was about 10% low on average, and the root-mean-square error of the logarithm was 26% (32% among films), against 53% for one constant. By a split made afterwards, the 71 that are based on transition metals give 21% against 28%, with 83% of clearly different pairs in the right order, where our bar is 85%. All ten that measure over 300 µΩ cm came out at 0.4 to 0.7 of that. Only one of the 93 held nitrogen, and none was a boride or phosphide of an early transition metal.", "at_300_k_microohm_cm": 143.0, "at_other_broadenings_microohm_cm": {"0.05 eV": 147.0, "0.2 eV": 142.0, "0.4 eV": 135.0}, "notes_on_the_results": {"cautions": ["Among the checked alloys that were calculated at 100 to 200 µΩ cm, one constant did as well as this method (22%), so a small difference from another such alloy may not be real."]}}, "density_of_states": {"method": "Our sums over the same levels, in r²SCAN without spin, by our plane-wave PAW DFT code, each broadened by exp(−x²/s²) with s = 0.15 eV, and counting both spins.", "known_error": "It wasn't checked against measurements. A measured Sommerfeld coefficient is larger than the bare one, by the electrons' coupling to vibrations and spins.", "at_the_fermi_level_per_ev_and_atom": 0.72}, "run_times": ["r²SCAN ground state and Kubo–Greenwood sums in our DFT code (100 atoms): 271 s on 16 vCPUs (AMD EPYC)."]}